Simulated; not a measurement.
{"formula": "Cs6HoS4", "space_group": "P6_3mc", "property": "relaxed structure and formation energy", "method": {"name": "r²SCAN+rVV10", "program": "our DFT code"}, "notes": ["A learned potential took the relaxation's first steps, and DFT finished it. No distortion of lower symmetry was looked for, except any that an order of spins or orbitals brings, so the crystal may be unstable against one.", "A label such as Cs1 counts that element's sites, in the structure's order.", "Ho is calculated as trivalent, with its 4f electrons held in the core, so their moment and levels are left out. Its PAW file is pslibrary's, regenerated with an added f projector that was set by agreement with VASP.", "r²SCAN+rVV10 can choose the wrong magnetic order, or give one to a crystal that really has none."], "structure": {"cell": {"a": 11.084, "c": 8.312}, "sites": [["Cs", "6c", 0.1336, 0.8664, 0], ["Cs", "6c", 0.4683, 0.5317, 0.3003], ["Ho", "2b", "1/3", "2/3", 0.7044], ["S", "2b", "1/3", "2/3", 0.0151], ["S", "6c", 0.2068, 0.7932, 0.6001]], "relaxed_in": "r²SCAN+rVV10", "before_relaxation": {"source": "a guess, made by putting other elements into another crystal's structure, and relaxing or resizing it with learned potentials", "space_group": "P6_3mc", "cell": {"a": 11.176, "c": 8.403}, "sites": [["Cs", "6c", 0.1342, 0.8658, 0], ["Cs", "6c", 0.4658, 0.5342, 0.3128], ["Ho", "2b", "1/3", "2/3", 0.7182], ["S", "2b", "1/3", "2/3", 0.025], ["S", "6c", 0.2089, 0.7911, 0.6136]]}}, "values": {"formation_energy_eV_per_atom": -1.493, "band_gap_eV": 0.74, "gap_is_direct": false, "least_direct_gap_eV": 0.76, "density_g_per_cm3": 4.1, "volume_Å3_per_atom": 40.2, "magnetic_order_without_4f_moments": "antiferromagnetic", "kind_of_order_is_decided_in_this_method": true, "net_moment_without_4f_moments_μB_per_formula_unit": 0.0, "dimensions_of_bonding": 3, "is_polar": true, "nearest_neighbours_Å": {"Ho–S": 2.58, "Cs–S": 3.51}, "neighbours": {"Cs1": "4 S (2 at 3.58, 1 at 3.61 and 1 at 3.84 Å) [CsS₄, with angles of 69, 99, 106 and 147°]", "Cs2": "6 S (5 at 3.51 to 3.73 and 1 at 4.21 Å), 1 Ho at 3.89 Å and 6 Cs (2 at 4.17, 2 at 4.21 and 2 at 4.33 Å) [1 more Ho at 4.24 Å]", "Ho": "4 S at 2.58 Å [HoS₄ tetrahedron]", "S1": "1 Ho at 2.58 Å and 9 Cs (3 at 3.51, 3 at 3.84 and 3 at 4.21 Å)", "S2": "1 Ho at 2.58 Å and 7 Cs at 3.54 to 3.73 Å"}, "energy_above_hull_meV_per_atom": null}, "notes_on_the_results": {"notes": ["The energy above the hull has no value, since the competing phases weren't searched for spins that no one atom holds, which could lower them too. Nor were the elements, so the formation energy may be too low.", "The formation energy is relative to bcc Cs, hcp Ho (with weak ferromagnetic 5d moments in r²SCAN+rVV10; another order or stacking of that metal may lie slightly lower) and orthorhombic S₈.", "Formation energies here have false steps from one lanthanide to the next. The energy above the hull mostly cancels these steps. These calculations overstate the lanthanides' contraction. In our r²SCAN tests against measured cells, insulators' volumes were typically 2% too large with Pr or Nd and 1 to 2% too small with Dy to Tm, against 0.5% too large with Y, La or Lu.", "The spin density's absolute value adds up to 0.81 μB per formula unit, and the moments within atomic spheres, without their signs, to 0.04. Before it's relaxed, this state lies 14.2 meV per atom below the one without spin. DFT often gives a crystal a spread spin that the real one lacks, so that spin, and any gap that it opens, may not be real.", "The lowest ferromagnetic state lies 4.5 meV per atom above this one, with the full k-points and before either is relaxed.", "The band gap is indirect, from H to a point near k = (0.47, 0, 0.29). At their nearest, the two edges' k-points lie 0.25 Å⁻¹ apart. The least direct gap lies at a point near k = (0.49, 0.01, 0.38). Here k is in the reciprocal axes of the conventional cell.", "Another pattern of the spins is too close in energy to rank, so the pattern is in doubt, and with it the bands near the Fermi level."], "on_the_method": {"known_error": "On compounds with a large volume per atom in our tests, it missed measured formation enthalpies by 0.06 eV per atom and volumes by 1.7% on average. Its competing phases and elements may have used any of our builds. Put on one zero, their energies agreed within 0.13 meV per atom in nine of ten, but about one magnetic run in fifty ended in another state."}}, "run_times": {"relaxation_and_ground_state": ["The learned potential PET-OMat, first guess at the structure, which DFT may not use (22 atoms): 9 s on 4 vCPUs (Intel Xeon).", "Our DFT code, r²SCAN+rVV10 single point (22 atoms, 12 k-points, spin-polarised): 49 s on 4 vCPUs (Intel Xeon).", "Our DFT code, r²SCAN+rVV10 single point, 3 runs (22 atoms): from 12 s (80 k-points, light settings) to 32 s (80 k-points, spin-polarised, light settings) on 16 vCPUs (Intel Xeon), summing to 64 s.", "Our DFT code, r²SCAN+rVV10 relaxation, 3 runs (22 atoms): from 29 s (80 k-points, 5 steps) to 1.9 min (150 k-points, 2 steps) on 16 vCPUs (Intel Xeon), summing to 2.9 min.", "Our DFT code, r²SCAN+rVV10 single point, 15 runs: from 22 s (22 atoms, 4×4×4 k-mesh, spin-polarised, light settings) to 2.7 min (22 atoms, 150 k-points, spin-polarised) on 16 vCPUs (Intel Xeon), summing to 16 min.", "Our DFT code, r²SCAN+rVV10 relaxation (22 atoms, 150 k-points, spin-polarised, 5 steps): 5.8 min on 16 vCPUs (Intel Xeon).", "Our DFT code, r²SCAN+rVV10 single point with band energies, 4 runs (22 atoms, 150 k-points, spin-polarised): from 2.4 min (bands at 51 k-points) to 10 min (bands at 21 k-points) on 16 vCPUs (Intel Xeon), summing to 22 min.", "Together these used 13 vCPU-hours."]}}